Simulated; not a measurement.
{"formula": "Gd2SbI2", "space_group": "P-3m1", "property": "orbital make-up of the electronic states", "method": {"name": "r²SCAN+rVV10, with Löwdin's projections of the states", "program": "our DFT code", "known_error": "In our tests on 61 crystals, our DFT code and VASP agreed within 0.05 eV on a centre and 1 point on a share nine times in ten, but another choice of orbitals often changes a share by 10 to 60% of itself, and typically moves a centre by 0.1 eV, or by 0.3 for an early metal's d and 0.7 for a metal's p."}, "notes": ["Our DFT code projects the states on free atoms' orbitals, made orthogonal by Löwdin's method, and our own script averages over energy, so counts and shares are approximate.", "A shell's centre is the mean energy of the middle 80% of its filled states, over all its element's atoms, and its marks are the means around their 10% and 90% points. Its count includes its share of the bonds, so a formally empty shell has one too.", "r²SCAN puts Gd's filled 4f states about 3 eV too high, and its empty ones too low.", "Energies are from the Fermi level, and states are counted down to −12 eV, or −17 for Gd 5d, Sb 5s, Sb 5p and I 5p. A shell may have gaps between its marks, so its centre is a mean and needn't be a level. Weight in a distant band can pull a mark far out, and the centre too.", "Densities of states are of both spins, and are converged to about 5%, except beside narrow peaks and in dips. Those at the Fermi level are averaged over about 0.1 eV, so beside a steep edge they take in its tail.", "The rest of the states lies in shells that aren't named, such as most elements' outer s, or in no orbital, as between the atoms. Most metals' empty p shells aren't projected on, so their neighbours' counts and shares take in part of that weight.", "The d shell of Gd is wide enough to take in part of the neighbours' states, so its weight in the filled states and at the Fermi level can be too high.", "These states are calculated without spin–orbit coupling, which would split Gd 4f, I 5p and Sb 5p.", "The remaining notes are on the crystal's structure and ground state.", "Without a U, r²SCAN+rVV10 can turn an insulating oxide or halide with moments into a metal."], "caution": "The crystal's structure or ground state is in some doubt; see the notes after the results.", "values": {"filled_shells": {"Gd 5d": {"electrons_per_atom": 2.1, "centre_eV": null, "lower_mark_eV": null, "upper_mark_eV": -0.4}, "Gd 4f": {"electrons_per_atom": 7.1, "centre_eV": -6.39, "lower_mark_eV": -6.4, "upper_mark_eV": -6.3}, "Sb 5s": {"electrons_per_atom": 1.5, "centre_eV": -9.88, "lower_mark_eV": -10.2, "upper_mark_eV": -9.1}, "Sb 5p": {"electrons_per_atom": 3.8, "centre_eV": -2.94, "lower_mark_eV": -4.4, "upper_mark_eV": -2.2}, "I 5p": {"electrons_per_atom": 5.2, "centre_eV": -4.45, "lower_mark_eV": -5.4, "upper_mark_eV": -3.4}}, "states_at_the_fermi_level_per_eV_per_atom": 0.35, "mean_states_per_eV_per_atom_in_ranges_from_the_fermi_level": {"−1.5 to 0 eV": 0.13, "−0.3 to 0 eV": 0.31, "0 to 0.3 eV": 0.47, "0 to 1.5 eV": 2.22}, "shares_at_the_fermi_level_percent": {"Gd 5d": 75, "Gd 4f": 13, "I 5p": 5, "Sb 5p": 3, "the rest": 4}, "states_at_the_fermi_level_per_eV_per_atom_of_its_element": {"Gd 5d": 0.65, "Gd 4f": 0.11, "Sb 5s": 0.001, "Sb 5p": 0.056, "I 5p": 0.047}}, "structure": {"cell": {"a": 4.344, "c": 10.757}, "sites": [["Gd", "2d", "1/3", "2/3", 0.1597], ["Sb", "1a", 0, 0, 0], ["I", "2d", "1/3", "2/3", 0.659]], "relaxed_in": "r²SCAN+rVV10", "starting_structure": "a calculated one from the Alexandria database"}, "ground_state": {"method": "r²SCAN+rVV10", "program": "our DFT code", "energy_above_hull_meV_per_atom": 0, "magnetic_order": "antiferromagnetic"}, "notes_on_the_results": {"notes": ["Part of Gd 5d lies far down, among the s bands, which pull its lower mark down to −9.0 eV, and can pull its centre too, which comes out at −3.39 eV, so neither is given as a value.", "Within 1.5 eV of the Fermi level the density of states, per eV and atom and averaged over about 0.1 eV, is highest (10.36) at +0.70 eV. It stays above half of that from +0.63 to +0.83 eV. Unaveraged, it is under 0.002, as in a gap or a very light band, from about −1.67 to −0.82 eV.", "The remaining notes are on the crystal's structure and ground state.", "r²SCAN+rVV10 can choose the wrong magnetic order in a metal."]}, "run_times": {"this_property": ["Our DFT code, r²SCAN+rVV10 single point with density of states (5 atoms, 400 k-points, 1,944-point k-mesh for the density of states, spin-polarised): 1.8 min on 16 vCPUs (Intel Xeon)."]}}